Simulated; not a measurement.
{"film": "Ru", "face": "Ru(0001)", "precursor": "Ru(MeCp)2", "co_reactants": ["(CH3)3CNH2"], "abbreviations": {"MeCpH": "1-methylcyclopentadiene, C6H8", "MeCp": "methylcyclopentadienyl, C6H7"}, "about": "A calculated cycle of thermal atomic layer deposition (ALD), in growth on one face of the film itself, so it says nothing of nucleation on another material. Its values are calculated, and use a measurement only where they say so. The precursor and the process may never have been tried, and volatility wasn't calculated. * marks an adsorbed species, (g) a gas and (s) a solid. Formulas show which atoms are joined, and no multiple bonds.", "caveat": "In rev-vdW-DF2's tests of this slab with Cl, CO and an adatom, a finer k-mesh than the energies' moved an energy of adsorption by up to 0.01 eV (0.5%), a wider cell (where the site was the same) by 0.01 eV (0.6%), and more held layers by 0.07 eV (3.3%), where the percentages are of those energies' mean size.", "series": ["Thermal ALD on Ru(0001) with (CH3)3CNH2, in which the metal's precursor changes", "Thermal ALD on Ru(0001) from Ru(MeCp)2, in which the co-reactant changes", "Thermal ALD from Ru(MeCp)2 and (CH3)3CNH2, in which the film or its face changes"], "conditions": "Ru(MeCp)2 at 10 Pa for 2 s, then (CH3)3CNH2 at 100 Pa for 10 s, each followed by 5 s in vacuum.", "method": {"slab": "The slab was cut from the crystal at rev-vdW-DF2's lattice (a = 2.711, c = 4.276 Å), and is 6.4 Å thick, with its lowest 50% of atoms held.", "dft": "Plane-wave PAW DFT in our DFT code. Each adsorbed fragment and each step was calculated alone on a slab about 11 to 14 Å wide. Learned potentials proposed poses and paths, and rev-vdW-DF2 gave the structures and the adsorbates' harmonic vibrations. r²SCAN+rVV10, optB88-vdW and RPBE are single points on those. optB88-vdW is close kin to rev-vdW-DF2, so their agreement shows little. RPBE has no dispersion, and can leave a molecule unbound on those structures, which acts as a false barrier to its landing, so its kinetics means little for bulky precursors.", "network": "The steps were listed by rule: the loss of each ligand, the scissions of small fragments, chosen transfers of H and of ligands, and the ways to volatile products. A step outside that list may be faster. A metal complex or silane that any of our cycles doses is taken only in the pose in which it lands, even where a step makes it on the face. Some have a form that is lower by 0.2 to about 2 eV, so such a step can be far too slow. A larger ligand breaks down only by the one or two routes that a rough search with the learned potential PET-MAD found easiest, and takes H in one order. That choice matters: for one Ru precursor, adding other cycles' carbon fragments cut the growth 7 to 600 times, and the precursor's own deposition thousands of times.", "rates": "Harmonic transition-state theory, on the adsorbates' own modes less a saddle's lowest, with those under 50 cm⁻¹ raised to that, and ideal gases with their full entropy. There's no tunnelling, and equivalent paths count once. Diffusion and a molecule's landing in its adsorbed state are assumed to have no barrier. An atom joins or leaves a solid, with no barrier, as a bare adatom. On a flat face a lone one usually lies well above the solid, so the last ligand may leave more easily at a real step or island. A metal atom can also do so with one of the face's O, as at a kink, and in a further run with one halogen. Either can give etching, which may or may not be real. Where DFT's layers of a compound film's own elements, or of Al or Zn, gather into islands, atoms also pass straight between those and the solids, which can speed etching as well as growth, though a step's values are a lone adatom's. Other atoms first have to leave theirs.", "simulation": "Our own mean-field rate equations, with 15 sites a nm² and nothing fitted to measurements, ran from the clean face for up to 100 cycles. Residues can go on building up for thousands, so even a growth that isn't marked as still changing may later fall, or stop. By-products never return, one with a metal, Si or B but no C or H leaves no faster than its vapour pressure in that functional allows (where it isn't also a reactant, and the calculated solids and 100 Pa of O2 can make it up; RPBE's is often many powers of ten above the others', and can give false etching), and the face keeps its structure. In a cycle, residues stay on top and block the face, and a solid that their chemical potentials favour is only noted. The precursor was also run by itself, on the steps that all its cycles on this face share, and once more with its metal's carbides, nitrides, oxides and phosphides free to grow and one atomic layer of the film within reach. Any carbon of its own can also become graphite, with no barrier, in a third such run, and in no other. In those three its own O, and its N except on a nitride, are crowded as its other fragments are. No other solid has a surface of its own, so the model can miss the growth of an oxide that ends a real window. The cycles ended sooner only where they repeated exactly, or were very slow to integrate. Any others are marked as still changing if their deposit varied by over 5% plus 0.005 atoms a nm² in the last 30, unless they swing. A swing's mean can depend on the time steps. Bare foreign adatoms that are under 1e-20 a site name no solid, unless the face also holds islands of them, or bare carbon chains.", "crowding": "A fragment's binding weakens as in DFT's layers of it, or of one with the same two or more atoms other than H, and steeply beyond the densest, which a small cell can make too sharp for a large ligand. Any other, and NH3, is raised by the layer's spreading pressure times its van der Waals footprint, and if it's volatile by at most its binding. Any attraction in DFT's layers is left out, unless single atoms gather into islands. A gas with a calculated vapour pressure counts as volatile above 1e-4 Pa, a sharp switch that can itself start or stop the growth. Only this cycle's own layers lend their curves, so another cycle on this face may crowd the same fragment differently. A molecule that may lie on top of the layer takes almost no room, so one that evaporates slowly can pile up past a layer. A metal complex's saddle is raised as its reactants are, and any other by the mean of its two sides. There are no hydrogen bonds between unlike species, so NH3 and H2O are hindered too much. In 5678 of our rev-vdW-DF2 calculations of a fragment or a saddle in a layer of another, made after this rule was chosen, the mean rise was 0.52 eV, and 0.80 eV by this rule, whose mean error was 0.50 eV (77% of the rises' mean size). 40% of those layers were of O, CO, Cl or F, and 75% on pure metals. A full layer can jam, since a step's products need their whole size in it, which can give a false lack of growth. Growth can be very sensitive to those sizes: making one residue 7% smaller cut one cycle's a hundredfold, and giving fragments that differ only in H their own sizes, in place of one, moved some onsets by over 200 K, in several functionals alike. The model also assumes that H crowds only H, that bare metal atoms crowd only each other, that a co-reactant's own O, N, halogen, Si, B, Al or Zn species crowd only each other (but for O beside a halide or oxide precursor), and that all the rest crowd each other. In DFT's layers those groups do crowd each other. The assumption stands in for a real layer's defects and for reactions on top of it, so the groups' amounts can add up to more than a real face holds. One further run has a single group. Where a layer was calculated in two cells, and its lone fragment binds more strongly in the wider one than in the narrower, that gain is left out, as is any smaller repulsion."}, "checks_against_measurements": ["This model missed our pass mark against published processes (70% of each outcome right, and temperatures within 50 K, better than guessing their median and 75% in order). So did an earlier version, whose cases guided its changes. It ran at its own doses, on flat faces, and is fitted to no case, but wasn't built blind to any. Growth counted, self-limited or not, at any temperature that the paper tried, unless one foreign solid stayed favoured. The figures are rev-vdW-DF2's. Its new cases are too few for a pass. Of 6 processes that grew the metal, it grew it in 3, but all of those are just old cases with one more dose. In 6 that grew an oxide or a nitride, it grew no metal, but nothing else either. For 7 precursors, its temperatures of decomposition were a mean 219 K from the published ones (42% of the absolute temperature; +162 K with its sign), or 120 K (23%; +40 K) if their carbon can become graphite, against 85 K for guessing their median. Many of the published ones are only upper bounds, and one is disputed. On the old cases, which are no test of the changes, it grew the metal in 19 of the 24 that did (RPBE in 4, and rev-vdW-DF2 in 2 if every adsorbate crowds every other), and wrongly in 3 of the 11 that didn't. It was off by 78 K (16%; +58 K) in 18 lowest reported temperatures of growth, against 47 K for guessing, and by 267 K (50%; +255 K) in 8 of decomposition, or 126 K (24%; +37 K) with graphite, against 86 K. Temperatures outside 50 to 650 °C count as those ends, and without graphite 9 of the 15 precursors didn't decompose below 650 °C. Most of the processes that grew the metal burn the ligands of Ru, Rh or Ir, and none confirms the model's growth from a chloride, or of a silicide or an aluminide.", "Against the tabulated enthalpies of 26 whole reactions of 12 precursors (halides, carbonyls and RuO₄), for each molecule of precursor, the mean absolute error was 1.57 eV (47% of the mean size) in rev-vdW-DF2, 1.59 (47%) in r²SCAN+rVV10, 1.94 (57%) in optB88-vdW and 1.76 (52%) in RPBE. Every one was too far uphill in every method, so the methods' spread doesn't show this error. VASP repeated three of them in all but RPBE, and was a further 0.05 to 0.36 eV uphill (2% to 13% of the error). In rev-vdW-DF2, 93 differences between them of over 0.3 eV (5.1 on average) were 15% off, and 95% had the right sign. So rev-vdW-DF2 missed our pass mark (0.5 eV and 15%). For 3 that burn two precursors' ligands, the mean absolute error was 5.53 eV (8.9% of the mean size) in rev-vdW-DF2, 4.46 (7.1%) in r²SCAN+rVV10, 5.67 (9.1%) in optB88-vdW and 4.88 (7.8%) in RPBE. So rev-vdW-DF2 missed our pass mark (the same).", "Against 15 barriers of small molecules on Ru, Rh, Ir and NiAl, derived from measurements (three are those of functionals that match molecular beams, one of them RPBE), the mean absolute error was 0.41 eV (46% of the mean size) in rev-vdW-DF2, 0.50 (55%) in r²SCAN+rVV10, 0.35 (39%) in optB88-vdW and 0.16 (18%) in RPBE. On average rev-vdW-DF2 put the 7 from the gas 0.56 eV (77%) too low, the 5 splittings on the surface 0.29 eV (31%) too low and the 3 recombinations 0.28 eV (22%) too high. In rev-vdW-DF2, 29 differences between them of over 0.2 eV (0.87 on average) were 58% off, and 86% had the right sign. So rev-vdW-DF2 missed our pass mark (0.2 eV and 25%, with differences under 50% off and 85% right in sign). RPBE met it. Trends between faces are barely tested. No measured case had a halogen, a precursor or a large ligand, or was on Mo or a silicide.", "Against 9 binding energies of H, O and small molecules on Ru, Rh and Ir, derived from measurements, the mean absolute error was 0.33 eV (29% of the mean size) in rev-vdW-DF2, 0.49 (43%) in r²SCAN+rVV10, 0.33 (29%) in optB88-vdW and 0.29 (25%) in RPBE. In rev-vdW-DF2, all of them were too strong. RPBE's error is mostly that of NH₃ and two alkanes, which it binds too weakly or not at all. In rev-vdW-DF2, 7 differences between them of over 0.2 eV (0.61 on average) were 25% off, and 100% had the right sign. So rev-vdW-DF2 missed our pass mark (0.2 eV and 25%, with differences under 50% off and 85% right in sign). Trends between faces are barely tested. No measured case had a halogen, a precursor or a large ligand, or was on Mo or a compound."], "this_network": {"fragments": 87, "steps": {"with a saddle": 125, "with an estimated top": 2}, "layers": 12}, "how_steps_are_given": "Each functional's list is the reaction energy and the barrier (electronic, in eV), and log10 of the rate constant per second at 200, 300 and 400 °C. All are for the bare face, and count from reactants that lie apart, so crowding changes them. A rate is the constant times each reactant's coverage, and a landing's is for one site at its dose's pressure. The bonds and the prefactor are rev-vdW-DF2's, and the prefactor goes with the electronic barrier at 300 °C. The lists of fastest steps rank only scissions, chosen transfers and desorption, and not additions or most other reverse steps, which may be faster.", "cycle": {"simulation": "rev-vdW-DF2's at 400 °C", "outcome": "no growth of Ru, with solid C favoured", "route": "A closed route for one unit of film, which doesn't run at any useful rate. It's pieced together from the commonest steps in any of that simulation's cycles, with a preference for taking up a co-reactant and for ordinary by-products.", "net": {"reaction": "Ru(MeCp)2(g) + 5/2 (CH3)3CNH2(g) → Ru(s) + 39/4 C2H4(g) + 5/2 HCN(g)", "electronic energy, and free energy at 200, 300 and 400 °C with each gas at 1 bar, in eV": {"rev-vdW-DF2": [11.61, 3.71, 2.26, 0.82], "r²SCAN+rVV10": [12.71, 4.81, 3.35, 1.92], "optB88-vdW": [10.94, 3.04, 1.58, 0.15], "RPBE": [9.02, 1.12, -0.33, -1.77]}, "agreement": "The functionals disagree on the sign at 300 °C, where they differ by up to 3.68 eV, or 196% of its mean size.", "by_other_methods": {"about": "Enthalpy at 298 K, partly from measurement. The gases and the solid's free atoms are in each method, in Gaussians, with rev-vdW-DF2's vibrations. The atoms condense by their elements' measured enthalpies of sublimation (CRC Handbook, 2000), and a compound forms from its elements in rev-vdW-DF2. It has no spin–orbit coupling, whose lowering of a heavy atom would put deposition further downhill. No rate or simulation uses it. Against the tabulated enthalpies of 12 reductions of gaseous halides and oxides by H₂, the mean absolute error was 0.46 eV (20% of the mean size) in ωB97M-V, 0.55 (23%) in ωB97M(2) and 0.35 (15%) in CCSD(T). So ωB97M-V missed our pass mark (0.5 eV and 15%). On the 26 reactions by which the slabs' methods were checked, the mean absolute error was 0.72 eV (21% of the mean size) in ωB97M-V, 0.85 (25%) in ωB97M(2) and 0.32 (9.4%) in CCSD(T). On the 3 that burn ligands, the mean absolute error was 1.68 eV (2.7% of the mean size) in ωB97M-V, 1.68 (2.7%) in ωB97M(2) and 0.32 (2.1%) in CCSD(T) (on the 1 that gave a value). No scored case had Rh or Ir.", "enthalpy_at_25_°C_eV": {"CCSD(T)": 10.26, "ωB97M-V": 10.46, "ωB97M(2)": 11.17}}}, "doses": [{"dose": "Ru(MeCp)2", "sum": "Ru(MeCp)2(g) + 2 CCHCHCHC* + 131/4 CCHCHC* → Ru(s) + 2 CCHCHCHCC* + 39/4 C2H4(g) + 81/2 CCHC*", "steps": [{"step": "Ru(MeCp)2(g) → Ru(MeCp)2*", "rev-vdW-DF2": [-1.3, 0.0, 3.7, 3.7, 3.6], "r²SCAN+rVV10": [-1.64, 0.0, 3.7, 3.7, 3.6], "optB88-vdW": [-1.27, 0.0, 3.7, 3.7, 3.6], "RPBE": [0.49, 0.49, -5.9, -4.9, -4.1]}, {"step": "Ru(MeCp)2* → Ru(cyclo[C(CH2)CHCHCHCH])(MeCp)* + H*", "rev-vdW-DF2": [-1.96, 0.43, 9.8, 10.5, 10.9], "r²SCAN+rVV10": [-2.13, 0.41, 10.1, 10.7, 11.1], "optB88-vdW": [-1.8, 0.55, 8.6, 9.5, 10.1], "RPBE": [-0.96, 0.7, 7.0, 8.1, 8.9], "bonds_at_the_saddle": "C–H 1.44 Å", "log10_prefactor": 14.3}, {"step": "Ru(cyclo[C(CH2)CHCHCHCH])(MeCp)* → Ru(MeCp)* + cyclo[C(CH2)CHCHCHCH]*", "rev-vdW-DF2": [0.05, 12.6, 12.7, 12.8], "r²SCAN+rVV10": [-0.92, 0.05, 12.6, 12.7, 12.8], "optB88-vdW": [-0.96, 0.0, 13.0, 13.1, 13.1], "RPBE": [-1.08, 0.11, 12.0, 12.2, 12.4], "bonds_at_the_saddle": "Ru–C 2.47 Å", "log10_prefactor": 13.2}, {"step": "Ru(MeCp)* → Ru(cyclo[C(CH2)CHCHCHCH])* + H*", "rev-vdW-DF2": [-0.07, 0.76, 5.6, 6.7, 7.6], "r²SCAN+rVV10": [-0.21, 0.75, 5.7, 6.8, 7.6], "optB88-vdW": [0.14, 0.87, 4.4, 5.8, 6.7], "RPBE": [0.47, 1.12, 1.8, 3.6, 4.9], "bonds_at_the_saddle": "C–H 1.58 Å", "log10_prefactor": 13.4}, {"step": "Ru(cyclo[C(CH2)CHCHCHCH])* → Ru* + cyclo[C(CH2)CHCHCHCH]*", "note": "Its top is the highest of several saddles.", "rev-vdW-DF2": [-0.51, 0.46, 8.4, 9.2, 9.7], "r²SCAN+rVV10": [-0.44, 0.58, 7.1, 8.1, 8.8], "optB88-vdW": [-0.52, 0.46, 8.4, 9.2, 9.7], "RPBE": [-0.16, 0.91, 3.7, 5.3, 6.4], "bonds_at_the_saddle": "Ru–C 2.29 Å", "log10_prefactor": 13.3}, {"step": "cyclo[C(CH2)CHCHCHCH]* → cyclo[C(CH)CHCHCHCH]* + H*", "times": "2", "rev-vdW-DF2": [0.16, 0.71, 6.9, 7.9, 8.7], "r²SCAN+rVV10": [0.09, 0.68, 7.2, 8.3, 9.0], "optB88-vdW": [0.31, 0.84, 5.5, 6.8, 7.7], "RPBE": [0.31, 0.84, 5.5, 6.8, 7.7], "bonds_at_the_saddle": "C–H 1.62 Å", "log10_prefactor": 14.2}, {"step": "cyclo[C(CH)CHCHCHCH]* → cyclo[C(C)CHCHCHCH]* + H*", "times": "2", "rev-vdW-DF2": [-0.27, 0.37, 10.2, 10.8, 11.1], "r²SCAN+rVV10": [-0.32, 0.36, 10.3, 10.8, 11.2], "optB88-vdW": [-0.22, 0.42, 9.7, 10.3, 10.8], "RPBE": [-0.23, 0.4, 9.9, 10.5, 10.9], "bonds_at_the_saddle": "C–H 1.60 Å", "log10_prefactor": 14.0}, {"step": "cyclo[C(C)CHCHCHCH]* → cyclo[C(C)CCHCHCH]* + H*", "times": "2", "rev-vdW-DF2": [0.26, 0.84, 5.8, 7.1, 8.0], "r²SCAN+rVV10": [0.22, 0.84, 5.8, 7.1, 8.1], "optB88-vdW": [0.33, 0.91, 5.1, 6.5, 7.5], "RPBE": [0.34, 0.91, 5.0, 6.5, 7.5], "bonds_at_the_saddle": "C–H 1.65 Å", "log10_prefactor": 14.5}, {"step": "cyclo[C(C)CCHCHCH]* → CCHCHCHCC*", "times": "2", "rev-vdW-DF2": [-0.43, 0.79, 5.7, 7.2, 8.3], "r²SCAN+rVV10": [-0.51, 0.86, 5.1, 6.7, 7.8], "optB88-vdW": [-0.42, 0.69, 6.8, 8.1, 9.0], "RPBE": [-0.47, 0.46, 9.3, 10.2, 10.8], "bonds_at_the_saddle": "C–C 1.97 Å", "log10_prefactor": 14.2}, {"step": "CCHCHCHC* → CHCHCHC* + C*", "times": "2", "rev-vdW-DF2": [0.32, 1.68, -4.2, -1.2, 0.9], "r²SCAN+rVV10": [0.22, 1.73, -4.7, -1.6, 0.6], "optB88-vdW": [0.41, 1.66, -4.0, -1.0, 1.1], "RPBE": [0.42, 1.67, -4.1, -1.1, 1.0], "bonds_at_the_saddle": "C–C 2.26 Å", "log10_prefactor": 13.6}, {"step": "CHCHCHC* → CCHCHC* + H*", "times": "2", "rev-vdW-DF2": [-0.25, 0.32, 10.8, 11.3, 11.6], "r²SCAN+rVV10": [-0.27, 0.32, 10.8, 11.2, 11.5], "optB88-vdW": [-0.21, 0.35, 10.5, 11.0, 11.3], "RPBE": [-0.23, 0.33, 10.7, 11.2, 11.5], "bonds_at_the_saddle": "C–H 1.60 Å", "log10_prefactor": 14.0}, {"step": "CCHCHC* → CHCHC* + C*", "times": "139/4", "rev-vdW-DF2": [0.28, 1.3, -0.4, 1.9, 3.6], "r²SCAN+rVV10": [0.14, 1.3, -0.4, 2.0, 3.6], "optB88-vdW": [0.3, 1.33, -0.7, 1.7, 3.4], "RPBE": [0.34, 1.35, -1.0, 1.5, 3.2], "bonds_at_the_saddle": "C–C 2.00 Å", "log10_prefactor": 13.4}, {"step": "CHCHC* → CCHC* + H*", "times": "139/4", "rev-vdW-DF2": [0.09, 0.65, 7.6, 8.6, 9.3], "r²SCAN+rVV10": [0.06, 0.66, 7.5, 8.5, 9.2], "optB88-vdW": [0.17, 0.73, 6.7, 7.9, 8.7], "RPBE": [0.14, 0.7, 7.0, 8.1, 8.9], "bonds_at_the_saddle": "C–H 1.67 Å", "log10_prefactor": 14.3}, {"step": "C* + H* → CH*", "times": "31/2", "rev-vdW-DF2": [-0.05, 0.79, 4.9, 6.4, 7.5], "r²SCAN+rVV10": [0.04, 0.86, 4.2, 5.8, 7.0], "optB88-vdW": [-0.11, 0.79, 5.0, 6.4, 7.5], "RPBE": [-0.12, 0.78, 5.1, 6.6, 7.6], "bonds_at_the_saddle": "C–H 1.62 Å", "log10_prefactor": 13.4}, {"step": "CH* + C* → CHC*", "times": "31/2", "rev-vdW-DF2": [0.3, 1.35, -1.4, 1.1, 2.9], "r²SCAN+rVV10": [0.41, 1.48, -2.8, 0.0, 1.9], "optB88-vdW": [0.32, 1.36, -1.5, 1.1, 2.8], "RPBE": [0.26, 1.31, -0.9, 1.5, 3.2], "bonds_at_the_saddle": "C–C 2.12 Å", "log10_prefactor": 13.0}, {"step": "CHC* + H* → CH2C*", "times": "39/4", "rev-vdW-DF2": [0.1, 0.9, 3.8, 5.4, 6.6], "r²SCAN+rVV10": [0.18, 0.94, 3.3, 5.1, 6.3], "optB88-vdW": [-0.03, 0.91, 3.7, 5.4, 6.6], "RPBE": [-0.05, 0.89, 3.9, 5.6, 6.8], "bonds_at_the_saddle": "C–H 1.48 Å", "log10_prefactor": 13.4}, {"step": "CH2C* + H* → CH2CH*", "times": "39/4", "rev-vdW-DF2": [0.52, 0.62, 6.5, 7.7, 8.5], "r²SCAN+rVV10": [0.57, 0.66, 6.1, 7.3, 8.2], "optB88-vdW": [0.5, 0.62, 6.5, 7.7, 8.5], "RPBE": [0.49, 0.6, 6.7, 7.8, 8.6], "bonds_at_the_saddle": "C–H 1.52 Å", "log10_prefactor": 13.1}, {"step": "CH2CH* + H* → C2H4*", "times": "39/4", "rev-vdW-DF2": [0.31, 0.59, 6.7, 7.9, 8.7], "r²SCAN+rVV10": [0.35, 0.62, 6.4, 7.6, 8.4], "optB88-vdW": [0.27, 0.59, 6.7, 7.9, 8.7], "RPBE": [0.28, 0.58, 6.8, 8.0, 8.7], "bonds_at_the_saddle": "C–H 1.57 Å", "log10_prefactor": 13.1}, {"step": "C2H4* → C2H4(g)", "times": "39/4", "rev-vdW-DF2": [1.45, 1.45, 1.4, 4.1, 6.0], "r²SCAN+rVV10": [1.72, 1.72, -1.5, 1.7, 3.9], "optB88-vdW": [1.28, 1.28, 3.3, 5.6, 7.3], "RPBE": [0.53, 0.53, 11.2, 12.2, 12.9], "log10_prefactor": 16.9}, {"step": "CHC* + C* → CCHC*", "times": "23/4", "rev-vdW-DF2": [0.33, 1.23, 0.0, 2.3, 3.9], "r²SCAN+rVV10": [0.47, 1.34, -1.1, 1.4, 3.1], "optB88-vdW": [0.3, 1.25, -0.1, 2.2, 3.8], "RPBE": [0.27, 1.23, 0.1, 2.3, 3.9], "bonds_at_the_saddle": "C–C 1.90 Å", "log10_prefactor": 13.1}, {"step": "Ru* → Ru(s)", "reaction_energy_eV": {"rev-vdW-DF2": -1.34, "r²SCAN+rVV10": -1.37, "optB88-vdW": -1.26, "RPBE": -1.24}}]}, {"dose": "(CH3)3CNH2", "sum": "5/2 (CH3)3CNH2(g) + 2 CCHCHCHCC* + 81/2 CCHC* → 2 CCHCHCHC* + 131/4 CCHCHC* + 5/2 HCN(g)", "steps": [{"step": "(CH3)3CNH2(g) → (CH3)3CNH2*", "times": "5/2", "rev-vdW-DF2": [-1.44, 0.0, 5.0, 4.9, 4.9], "r²SCAN+rVV10": [-1.65, 0.0, 5.0, 4.9, 4.9], "optB88-vdW": [-1.48, 0.0, 5.0, 4.9, 4.9], "RPBE": [-0.3, 0.0, 3.5, 3.1, 2.9]}, {"step": "(CH3)3CNH2* → CH3C(CH2)(CH3)NH2* + H*", "times": "5/2", "rev-vdW-DF2": [-0.31, 0.57, 7.8, 8.6, 9.2], "r²SCAN+rVV10": [-0.42, 0.56, 7.9, 8.7, 9.3], "optB88-vdW": [-0.15, 0.69, 6.5, 7.5, 8.3], "RPBE": [0.06, 0.85, 4.8, 6.2, 7.1], "bonds_at_the_saddle": "C–H 1.55 Å", "log10_prefactor": 13.6}, {"step": "CH3C(CH2)(CH3)NH2* → CH3C(CH)(CH3)NH2* + H*", "times": "5/2", "rev-vdW-DF2": [-0.33, 0.34, 10.5, 11.0, 11.4], "r²SCAN+rVV10": [-0.37, 0.36, 10.3, 10.9, 11.2], "optB88-vdW": [-0.25, 0.38, 10.1, 10.7, 11.1], "RPBE": [-0.23, 0.39, 10.0, 10.6, 11.0], "bonds_at_the_saddle": "C–H 1.64 Å", "log10_prefactor": 14.0}, {"step": "CH3C(CH)(CH3)NH2* → CH3C(C)(CH3)NH2* + H*", "times": "5/2", "rev-vdW-DF2": [-0.56, 0.24, 11.4, 11.7, 11.9], "r²SCAN+rVV10": [-0.64, 0.22, 11.5, 11.8, 12.0], "optB88-vdW": [-0.51, 0.27, 11.0, 11.4, 11.7], "RPBE": [-0.52, 0.29, 10.8, 11.2, 11.5], "bonds_at_the_saddle": "C–H 1.58 Å", "log10_prefactor": 13.7}, {"step": "CH3C(C)(CH3)NH2* → CH3C(C)CH3* + NH2*", "times": "5/2", "rev-vdW-DF2": [-0.39, 0.97, 4.0, 5.7, 6.8], "r²SCAN+rVV10": [-0.44, 1.0, 3.6, 5.4, 6.6], "optB88-vdW": [-0.38, 0.95, 4.1, 5.8, 7.0], "RPBE": [-0.31, 1.05, 3.1, 4.9, 6.2], "bonds_at_the_saddle": "C–N 2.08 Å", "log10_prefactor": 14.2}, {"step": "CCHCHCHCC* → CCHCHCHC* + C*", "times": "2", "rev-vdW-DF2": [-0.71, 0.91, 3.8, 5.5, 6.6], "r²SCAN+rVV10": [-0.85, 1.0, 2.9, 4.7, 6.0], "optB88-vdW": [-0.72, 0.81, 4.9, 6.4, 7.4], "RPBE": [-0.7, 0.65, 6.6, 7.8, 8.6], "bonds_at_the_saddle": "C–C 2.04 Å", "log10_prefactor": 13.5}, {"step": "CH3C(C)CH3* → CH3C(C)CH2* + H*", "times": "5/2", "rev-vdW-DF2": [-0.27, 0.71, 6.5, 7.6, 8.3], "r²SCAN+rVV10": [-0.39, 0.73, 6.3, 7.4, 8.2], "optB88-vdW": [-0.12, 0.83, 5.3, 6.5, 7.5], "RPBE": [-0.04, 0.87, 4.8, 6.2, 7.2], "bonds_at_the_saddle": "C–H 1.57 Å", "log10_prefactor": 13.8}, {"step": "CH3C(C)CH2* → CH3C(C)CH* + H*", "times": "5/2", "rev-vdW-DF2": [-0.24, 0.34, 10.6, 11.1, 11.4], "r²SCAN+rVV10": [-0.27, 0.34, 10.6, 11.0, 11.4], "optB88-vdW": [-0.2, 0.38, 10.1, 10.7, 11.1], "RPBE": [-0.22, 0.36, 10.4, 10.9, 11.2], "bonds_at_the_saddle": "C–H 1.59 Å", "log10_prefactor": 14.0}, {"step": "CH3C(C)CH* → CH3C(C)C* + H*", "times": "5/2", "rev-vdW-DF2": [0.07, 0.63, 7.6, 8.6, 9.3], "r²SCAN+rVV10": [0.05, 0.65, 7.5, 8.5, 9.2], "optB88-vdW": [0.16, 0.71, 6.8, 7.9, 8.7], "RPBE": [0.14, 0.7, 6.9, 8.0, 8.7], "bonds_at_the_saddle": "C–H 1.66 Å", "log10_prefactor": 14.2}, {"step": "CH3C(C)C* → CH3CC* + C*", "times": "5/2", "rev-vdW-DF2": [-0.26, 0.82, 5.0, 6.5, 7.6], "r²SCAN+rVV10": [-0.4, 0.82, 5.1, 6.6, 7.6], "optB88-vdW": [-0.23, 0.82, 5.0, 6.5, 7.6], "RPBE": [-0.21, 0.84, 4.9, 6.4, 7.5], "bonds_at_the_saddle": "C–C 2.05 Å", "log10_prefactor": 13.8}, {"step": "CH3CC* → CH3C* + C*", "times": "5/2", "rev-vdW-DF2": [-0.33, 0.95, 3.1, 4.8, 6.0], "r²SCAN+rVV10": [-0.43, 0.98, 2.9, 4.6, 5.9], "optB88-vdW": [-0.35, 0.95, 3.2, 4.9, 6.1], "RPBE": [-0.28, 0.96, 3.0, 4.7, 5.9], "bonds_at_the_saddle": "C–C 2.07 Å", "log10_prefactor": 13.2}, {"step": "CCHC* → CHC* + C*", "times": "31/4", "rev-vdW-DF2": [-0.33, 0.91, 4.3, 5.9, 7.1], "r²SCAN+rVV10": [-0.47, 0.86, 4.7, 6.3, 7.4], "optB88-vdW": [-0.3, 0.95, 3.9, 5.6, 6.8], "RPBE": [-0.27, 0.96, 3.7, 5.5, 6.7], "bonds_at_the_saddle": "C–C 1.90 Å", "log10_prefactor": 13.9}, {"step": "CH3C* → CH2C* + H*", "times": "5/2", "rev-vdW-DF2": [-0.1, 0.47, 8.3, 8.9, 9.4], "r²SCAN+rVV10": [-0.18, 0.42, 8.8, 9.3, 9.8], "optB88-vdW": [-0.01, 0.56, 7.3, 8.1, 8.7], "RPBE": [0.08, 0.64, 6.5, 7.5, 8.2], "bonds_at_the_saddle": "C–H 1.61 Å", "log10_prefactor": 13.1}, {"step": "CH2C* → CHC* + H*", "times": "5/2", "rev-vdW-DF2": [-0.1, 0.81, 6.2, 7.5, 8.4], "r²SCAN+rVV10": [-0.18, 0.77, 6.6, 7.8, 8.7], "optB88-vdW": [0.03, 0.94, 4.8, 6.3, 7.4], "RPBE": [0.05, 0.93, 4.9, 6.4, 7.4], "bonds_at_the_saddle": "C–H 1.48 Å", "log10_prefactor": 14.6}, {"step": "CHC* → CH* + C*", "times": "41/4", "rev-vdW-DF2": [-0.3, 1.04, 2.1, 3.9, 5.3], "r²SCAN+rVV10": [-0.41, 1.07, 1.8, 3.7, 5.1], "optB88-vdW": [-0.32, 1.03, 2.2, 4.0, 5.4], "RPBE": [-0.26, 1.05, 2.0, 3.9, 5.2], "bonds_at_the_saddle": "C–C 2.12 Å", "log10_prefactor": 13.1}, {"step": "NH2* → NH* + H*", "times": "5/2", "rev-vdW-DF2": [-0.68, 0.69, 7.2, 8.2, 9.0], "r²SCAN+rVV10": [-0.77, 0.69, 7.2, 8.2, 9.0], "optB88-vdW": [-0.62, 0.75, 6.6, 7.7, 8.5], "RPBE": [-0.55, 0.79, 6.1, 7.3, 8.2], "bonds_at_the_saddle": "N–H 1.36 Å", "log10_prefactor": 14.3}, {"step": "CH* → C* + H*", "times": "31/4", "rev-vdW-DF2": [0.05, 0.84, 5.2, 6.6, 7.6], "r²SCAN+rVV10": [-0.04, 0.82, 5.4, 6.8, 7.8], "optB88-vdW": [0.11, 0.9, 4.6, 6.1, 7.2], "RPBE": [0.12, 0.9, 4.7, 6.2, 7.2], "bonds_at_the_saddle": "C–H 1.62 Å", "log10_prefactor": 14.1}, {"step": "NH* → H* + N*", "times": "5/2", "rev-vdW-DF2": [-0.18, 1.07, 3.3, 5.1, 6.3], "r²SCAN+rVV10": [-0.25, 1.1, 3.0, 4.8, 6.1], "optB88-vdW": [-0.13, 1.12, 2.9, 4.7, 6.0], "RPBE": [-0.15, 1.09, 3.2, 5.0, 6.2], "bonds_at_the_saddle": "N–H 1.44 Å", "log10_prefactor": 14.5}, {"step": "CCHC* + H* → CHCHC*", "times": "131/4", "rev-vdW-DF2": [-0.09, 0.56, 7.3, 8.3, 9.1], "r²SCAN+rVV10": [-0.06, 0.6, 6.9, 8.0, 8.8], "optB88-vdW": [-0.17, 0.56, 7.3, 8.4, 9.1], "RPBE": [-0.14, 0.56, 7.3, 8.4, 9.1], "bonds_at_the_saddle": "C–H 1.67 Å", "log10_prefactor": 13.3}, {"step": "CHCHC* + C* → CCHCHC*", "times": "131/4", "rev-vdW-DF2": [-0.28, 1.02, 2.0, 3.9, 5.3], "r²SCAN+rVV10": [-0.14, 1.16, 0.5, 2.7, 4.2], "optB88-vdW": [-0.3, 1.04, 1.8, 3.8, 5.1], "RPBE": [-0.34, 1.01, 2.1, 4.0, 5.4], "bonds_at_the_saddle": "C–C 2.00 Å", "log10_prefactor": 12.9}, {"step": "CH* + N* → HCN*", "times": "5/2", "rev-vdW-DF2": [1.1, 1.74, -5.2, -1.9, 0.4], "r²SCAN+rVV10": [1.22, 1.9, -6.9, -3.3, -0.8], "optB88-vdW": [1.12, 1.76, -5.4, -2.1, 0.2], "RPBE": [1.07, 1.7, -4.8, -1.6, 0.6], "bonds_at_the_saddle": "C–N 1.88 Å", "log10_prefactor": 13.4}, {"step": "HCN* → HCN(g)", "times": "5/2", "rev-vdW-DF2": [2.05, 2.05, -4.6, -0.9, 1.7], "r²SCAN+rVV10": [2.3, 2.3, -7.3, -3.1, -0.2], "optB88-vdW": [1.86, 1.86, -2.7, 0.7, 3.1], "RPBE": [1.21, 1.21, 4.3, 6.4, 8.0], "log10_prefactor": 17.1}]}]}, "competing_reactions": {"fastest_steps_of_each_reactant_and_ligand": {"Ru(MeCp)2*": [{"step": "Ru(MeCp)2* → Ru(cyclo[C(CH2)CHCHCHCH])(MeCp)* + H*", "values": "as above"}, {"step": "Ru(MeCp)2* → Ru(MeCp)2(g)", "rev-vdW-DF2": [1.3, 1.3, 3.5, 5.9, 7.5], "r²SCAN+rVV10": [1.64, 1.64, -0.1, 2.9, 5.0], "optB88-vdW": [1.27, 1.27, 3.9, 6.2, 7.8], "RPBE": [-0.49, 0.0, 13.0, 13.1, 13.1], "log10_prefactor": 17.3}, {"step": "Ru(MeCp)2* → Ru(MeCp)* + (MeCp)*", "rev-vdW-DF2": [-2.25, 1.23, 0.7, 2.9, 4.4], "r²SCAN+rVV10": [-2.38, 1.26, 0.3, 2.6, 4.1], "optB88-vdW": [-2.24, 1.27, 0.3, 2.5, 4.1], "RPBE": [-1.63, 1.43, -1.4, 1.1, 2.9], "bonds_at_the_saddle": "Ru–C 2.23 Å", "log10_prefactor": 13.7}], "(CH3)3CNH2*": [{"step": "(CH3)3CNH2* → CH3C(CH2)(CH3)NH2* + H*", "values": "as above"}, {"step": "(CH3)3CNH2* → (CH3)3CNH2(g)", "rev-vdW-DF2": [1.44, 1.44, 2.4, 4.9, 6.7], "r²SCAN+rVV10": [1.65, 1.65, 0.2, 3.1, 5.1], "optB88-vdW": [1.48, 1.48, 1.9, 4.5, 6.3], "RPBE": [0.3, 0.3, 13.0, 13.1, 13.1], "log10_prefactor": 17.6}], "(MeCp)*": [{"step": "(MeCp)* → cyclo[C(CH2)CHCHCHCH]* + H*", "rev-vdW-DF2": [-0.59, 0.21, 11.7, 11.9, 12.0], "r²SCAN+rVV10": [-0.67, 0.18, 12.0, 12.1, 12.3], "optB88-vdW": [-0.52, 0.29, 10.8, 11.1, 11.4], "RPBE": [-0.42, 0.35, 10.2, 10.7, 11.0], "bonds_at_the_saddle": "C–H 1.46 Å", "log10_prefactor": 13.7}]}, "the_precursor_alone": {"about": "One dose and purge of the precursor on the clean face at 400 °C, in rev-vdW-DF2's simulation.", "gases_given_off_less_taken_up_per_nm2": {"H2(g)": 5.3, "Ru(MeCp)2(g)": -1.5}, "left_on_each_nm2": {"CCHCHCHC*": 2.9, "CCHCHC*": 0.69, "CCHC*": 0.17}, "one_of_its_routes": "Ru(MeCp)2(g) → Ru(s) + 2 CCHCHCHC* + 1/2 CCHCHC* + 7/2 H2(g)", "steps": [{"step": "Ru(MeCp)2(g) → Ru(MeCp)2*", "values": "as above"}, {"step": "Ru(MeCp)2* → Ru(cyclo[C(CH2)CHCHCHCH])(MeCp)* + H*", "values": "as above"}, {"step": "Ru(cyclo[C(CH2)CHCHCHCH])(MeCp)* → Ru(MeCp)* + cyclo[C(CH2)CHCHCHCH]*", "values": "as above"}, {"step": "Ru(MeCp)* → Ru(cyclo[C(CH2)CHCHCHCH])* + H*", "values": "as above"}, {"step": "Ru(cyclo[C(CH2)CHCHCHCH])* → Ru* + cyclo[C(CH2)CHCHCHCH]*", "values": "as above"}, {"step": "cyclo[C(CH2)CHCHCHCH]* → cyclo[C(CH)CHCHCHCH]* + H*", "times": "2", "values": "as above"}, {"step": "cyclo[C(CH)CHCHCHCH]* → cyclo[C(C)CHCHCHCH]* + H*", "times": "2", "values": "as above"}, {"step": "cyclo[C(C)CHCHCHCH]* → cyclo[C(C)CCHCHCH]* + H*", "times": "2", "values": "as above"}, {"step": "cyclo[C(C)CCHCHCH]* → CCHCHCHCC*", "times": "2", "values": "as above"}, {"step": "CCHCHCHCC* → CCHCHCHC* + C*", "times": "2", "values": "as above"}, {"step": "C* + H* → CH*", "times": "1/2", "values": "as above"}, {"step": "CH* + C* → CHC*", "times": "1/2", "values": "as above"}, {"step": "CHC* + C* → CCHC*", "times": "1/2", "values": "as above"}, {"step": "CCHC* + H* → CHCHC*", "times": "1/2", "values": "as above"}, {"step": "CHCHC* + C* → CCHCHC*", "times": "1/2", "values": "as above"}, {"step": "2 H* → H2*, with no saddle by assumption", "times": "7/2", "note": "Many starts of H2* fell apart as they relaxed on the learned potential PET-MAD, so the simulation lets it split and rejoin with no saddle, beside any path that has one. DFT didn't test that.", "reaction_energy_eV": {"rev-vdW-DF2": 0.71, "r²SCAN+rVV10": 0.77, "optB88-vdW": 0.67, "RPBE": 0.66}}, {"step": "H2* → H2(g)", "times": "7/2", "rev-vdW-DF2": [0.52, 0.52, 9.1, 9.9, 10.5], "r²SCAN+rVV10": [0.69, 0.69, 7.3, 8.5, 9.3], "optB88-vdW": [0.44, 0.44, 9.9, 10.6, 11.1], "RPBE": [0.28, 0.28, 11.6, 12.0, 12.3], "log10_prefactor": 14.5}, {"step": "Ru* → Ru(s)", "values": "as above"}]}, "by_thermodynamics": {"about": "Each reactant's most favourable overall reaction by itself or with the film, whatever its rate, among the calculated solids and this network's gases, by rev-vdW-DF2's free energy at 300 °C.", "Ru(MeCp)2": {"reaction": "Ru(MeCp)2(g) → Ru(s) + 17/2 C(s) + 7/2 CH4(g)", "electronic energy, and free energy at 200, 300 and 400 °C with each gas at 1 bar, in eV": {"rev-vdW-DF2": [-4.5, -6.02, -6.3, -6.57], "r²SCAN+rVV10": [-4.58, -6.1, -6.38, -6.65], "optB88-vdW": [-4.69, -6.21, -6.49, -6.76], "RPBE": [-3.43, -4.95, -5.23, -5.5]}, "agreement": "The functionals agree on the sign at 300 °C, where they differ by up to 1.26 eV, or 21% of its mean size."}, "(CH3)3CNH2": {"reaction": "(CH3)3CNH2(g) → 5/4 C(s) + 1/2 N2(g) + 11/4 CH4(g)", "electronic energy, and free energy at 200, 300 and 400 °C with each gas at 1 bar, in eV": {"rev-vdW-DF2": [-0.53, -2.19, -2.48, -2.77], "r²SCAN+rVV10": [-0.49, -2.15, -2.44, -2.73], "optB88-vdW": [-0.62, -2.29, -2.58, -2.87], "RPBE": [-0.92, -2.58, -2.88, -3.17]}, "agreement": "The functionals agree on the sign at 300 °C, where they differ by up to 0.44 eV, or 17% of its mean size."}}, "decomposition_in_the_gas": {"method": "Single points in Gaussian bases in our DFT code, on PBE0-D3(BJ) structures, for the single steps that a search with the learned potential OrbMol-v2 found likeliest. Saddles have transition-state theory's rates, and bonds that break without one a ceiling, from rejoining at every collision. The rates are for 10 Pa of the vapour in 100 Pa of N2, and are forward ones alone, so less is lost where the products rejoin. Surfaces, chains and routes of several steps aren't counted, and can be far faster. Against 5 measured rates of silanes' and aluminium alkyls' eliminations at high pressure, the rates were off by a mean factor of 18.1 in ωB97M-V, 19.8 in PBE0-D3(BJ) and 86.0 in r²SCAN-D4. As free-energy barriers, in ωB97M-V, 8 differences between them of over 0.2 eV (0.68 on average) were 29% off, and 100% had the right sign. So ωB97M-V missed our pass mark (tenfold, with differences under 50% off and 85% right in sign). No transition metal's rate was checked, nor the slowing at low pressure. These rates aren't in the simulation.", "Ru(MeCp)2": {"fastest_at_400_°C": "Ru(MeCp)2 → Ru(cyclo[C(CH2)CHCHCHCH])(MeCp) + H", "log10 of a ceiling on the calculated channels' forward rate per second at 200, 300 and 400 °C": {"ωB97M-V": [-26.0, -18.5, -13.2], "PBE0-D3(BJ)": [-24.1, -16.9, -11.9], "r²SCAN-D4": [-22.9, -16.0, -11.0], "ωB97M(2)": [-25.9, -18.4, -13.2], "CCSD(T)": [-25.8, -18.4, -13.1]}}, "(CH3)3CNH2": {"fastest_at_400_°C": "(CH3)3CNH2 → CH3C(CH3)NH2 + CH3", "log10 of a ceiling on the calculated channels' forward rate per second at 200, 300 and 400 °C": {"ωB97M-V": [-17.9, -11.6, -7.0], "PBE0-D3(BJ)": [-16.1, -9.9, -5.6], "r²SCAN-D4": [-13.8, -7.9, -3.9], "ωB97M(2)": [-18.6, -12.3, -7.6], "CCSD(T)": [-18.3, -11.8, -7.1]}}}}, "simulated_growth": {"about": "Simulated every 25 °C. Growth is the metal's atoms a nm² in the last cycle, and counts from 0.15. It's unlimited, as in chemical vapour deposition, if it's over 30 or if a dose of the precursor by itself still deposits over a quarter as much after 200 to 1,900 s of it, on the shared steps, which lack any traps or routes that this cycle's add. That deposit may then still be changing, by tenfold or more. What one reactant deposits otherwise is named at about that share, and etching is a net loss of the metal. Such rates assume an endless supply of gas. Self-limited growth needn't be saturated, since the cycle may clear the residues that stop a reactant by itself. A window is where growth is self-limited, the metal's share of the deposit is within 9 at.% of the film's, the precursor doesn't go on depositing with its residues, and no foreign solid is named. One is named only if it's favoured at the end of every dose (in unlimited growth, of the precursor's), among the elements and the incomplete set of compounds, nearly all binary, that were calculated. The face also has to hold over one atom a nm² of each of its foreign elements, even if only in whole ligands, so a solid may be favoured within a window too. Of several, the one that gains most for each of its atoms is named, though another may be more stable. All four functionals put every checked deposition from a halide, a carbonyl or RuO4 too far uphill, by about half of its enthalpy's mean size, so a lack of growth, or etching, may be false even where they agree.", "doubt": "The precursor's carbon has no sink in the model's main runs, so any that stays shuts the face, and limits the growth by assumption. A lack of deposition by the precursor alone, or a window's upper end, is therefore no sign that it's stable. In the other limit, if its carbon can also become graphite with no barrier, which may be too easy, the precursor alone first goes on depositing at 375 °C in rev-vdW-DF2. Only bare C atoms and chains become graphite, so any other fragments can jam the face, and delay that by over 100 K.", "rev-vdW-DF2": {"outcomes": {"50 to 650 °C": "no growth of Ru, with solid C favoured"}, "°C": [100, 150, 200, 250, 300, 350, 400], "Ru in a cycle": [0, 0, 0, 0, 0, 0, 0], "Ru from the precursor alone, with no sink for its carbon": [0, 0, 0, 0, 0, 0, 0], "Ru from the precursor alone, if its residues can form solids, and its carbon graphite, with no barrier": [0, 0, 0, 0, 0, 0, 1.8], "C left in broken ligands by its first dose": [16, 17, 18, 18, 18, 18, 18], "at_400_°C_where_the_cycles_give_no_growth": {"left_on_each_nm2": {"CCHCHCHC*": 2.5, "CCHCHC*": 1.1, "CCHC*": 0.23}}}, "r²SCAN+rVV10": {"outcomes": {"50 to 650 °C": "no growth of Ru, with solid C favoured"}, "°C": [100, 150, 200, 250, 300, 350, 400], "Ru in a cycle": [0, 0, 0, 0, 0, 0, 0], "Ru from the precursor alone, with no sink for its carbon": [0, 0, 0, 0, 0, 0, 0], "Ru from the precursor alone, if its residues can form solids, and its carbon graphite, with no barrier": [0, 0.013, 0, 0, 0, 0, 0], "C left in broken ligands by its first dose": [18, 18, 17, 18, 18, 18, 18], "at_400_°C_where_the_cycles_give_no_growth": {"left_on_each_nm2": {"CCHCHCHC*": 2.9, "CCHCHC*": 0.72, "CCHC*": 0.19}}}, "optB88-vdW": {"outcomes": {"50 to 650 °C": "no growth of Ru, with solid C favoured"}, "°C": [100, 150, 200, 250, 300, 350, 400], "Ru in a cycle": [0, 0, 0, 0, 0, 0, 0], "Ru from the precursor alone, with no sink for its carbon": [0, 0, 0, 0, 0, 0, 0], "Ru from the precursor alone, if its residues can form solids, and its carbon graphite, with no barrier": [0, 0, 0, 0, 0, 0, 2.2], "C left in broken ligands by its first dose": [16, 16, 17, 18, 18, 18, 17], "at_400_°C_where_the_cycles_give_no_growth": {"left_on_each_nm2": {"CCHCHC*": 2.3, "CCHCHCHC*": 1.5, "CCHC*": 0.33, "N*": 0.21}}}, "RPBE": {"outcomes": {"50 to 200 °C": "no growth of Ru", "225 to 650 °C": "no growth of Ru, with solid C favoured"}, "°C": [100, 150, 200, 250, 300, 350, 400], "Ru in a cycle": [0, 0, 0, 0, 0, 0, 0], "Ru from the precursor alone, with no sink for its carbon": [0, 0, 0, 0, 0, 0, 0], "Ru from the precursor alone, if its residues can form solids, and its carbon graphite, with no barrier": [0, 0, 0, 0, 0, 0, 0], "C left in broken ligands by its first dose": [0, 0, 0, 0, 0, 0, 0], "at_400_°C_where_the_cycles_give_no_growth": {"left_on_each_nm2": {"C*": 3.0, "N*": 0.73}, "most_limiting_step": "The face is still slowly filling with C, of which the doses remove less than they bring."}}, "rev-vdW-DF2, if every adsorbate crowds every other": {"50 to 650 °C": "no growth of Ru, with solid C favoured"}}, "one_simulated_cycle": {"about": "Cycle 100 of rev-vdW-DF2's simulation at 400 °C, on each nm². Only the largest amounts are given.", "doses": [{"dose": "Ru(MeCp)2", "gases_given_off_less_taken_up": {}, "left_after_its_purge": {"CCHCHCHC*": 2.5, "CCHCHC*": 1.1, "CCHC*": 0.23}}, {"dose": "(CH3)3CNH2", "gases_given_off_less_taken_up": {}, "left_after_its_purge": {"CCHCHCHC*": 2.5, "CCHCHC*": 1.1, "CCHC*": 0.23}}]}, "simulated_window_up_to_400_°C": {"rev-vdW-DF2": "none", "r²SCAN+rVV10": "none", "optB88-vdW": "none", "RPBE": "none", "agreement": "No functional has one.", "rev-vdW-DF2, if every adsorbate crowds every other": "none"}}